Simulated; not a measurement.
{"formula": "Sn", "space_group": "I4_1/amd", "property": "surface energy and work function", "of": {"face": "(1 0 0)", "termination": "Sn, with Sn at 2.94 Å beneath it as cut"}, "method": {"name": "r²SCAN on a slab", "program": "dft", "known_error": "In our r²SCAN tests, work functions were 0.2 eV too low on average and up to 0.7 (37 faces of 16 crystals), and five elements' mean surface energies within 21% of measurement; compounds' are untested."}, "notes": ["The surface stress is rough: in our test on one face of a metal, it went from 0.8 to 1.9 N/m with the mesh and the thickness.", "The cut breaks 10.7 Sn–Sn (3.05 Å) bonds per nm², for the two new faces together.", "The slab is bare and stoichiometric. A learned potential (PET-OMat) chose its cut and starting positions, from which r²SCAN relaxed it. A reconstruction may have been missed, and no other thickness was tried.", "The values leave out spin–orbit coupling.", "The remaining notes are on the crystal's structure and ground state.", "A real form can lie above another if it is made at high pressure or temperature. DFT can also misrank two forms, as r²SCAN puts rutile above anatase, and hcp Co above bcc.", "r²SCAN puts grey tin, the reference for Sn, about 0.1 eV per atom too far below white tin, the metal (against the real difference in Mehl et al., arXiv:2010.07168). So a metal's formation energy can be about 0.1 eV too high for each Sn atom, as our fit to measured intermetallics also finds, with a wide scatter. That changes its energy above the hull only where elemental Sn is a competing phase."], "caution": "The crystal's structure or ground state is in some doubt; see the notes after the results.", "values": {"surface_energy_J_per_m2": 0.5, "work_function_eV": 4.18, "tensile_surface_stress_averaged_over_directions_N_per_m": 0.2, "outer_atoms_move_out_from_slab_middle_A": {"Sn": -0.08}}, "measured": ["The measured work function is 4.31 eV, at room temperature, by photoemission, on a polycrystalline film (Nazarzahdemoafi et al., arXiv:1510.08391, 2015).", "A measured value depends on the face, and on how clean and flat the surface was.", "Measured on Sn (I41/amd): mean surface energy 0.68 J/m² (at the melting point).", "Measured on Sn (I41/amd): mean surface energy 0.68 J/m² (polycrystal).", "Measured on Sn (I41/amd): mean surface energy 0.685 J/m² (in Sn vapour, wire stretching).", "Measured: work function 4.4 eV ((100) face)."], "structure": {"origin_choice": 2, "cell": {"a": 5.881, "c": 3.19}, "sites": [["Sn", "4a", 0, 0.75, 0.125]], "relaxed_in": "r²SCAN", "starting_structure": "a measured one from the Crystallography Open Database", "slab": {"atoms": 10, "thickness_A": 14.7, "surface_cell": {"a": 3.19, "b": 5.88, "gamma": 90.0}}}, "ground_state": {"method": "r²SCAN", "program": "dft", "energy_above_hull_meV_per_atom": 126, "magnetic_order": "none"}, "notes_on_the_results": {"notes": ["The remaining notes are on the crystal's structure and ground state.", "Another structure of this formula, a measured one (COD 9008568) in space group Fd-3m, lies 126 meV per atom below the crystal."]}, "run_times": {"this_property": ["The learned potential PET-OMat, first guess at the structure, which DFT may not use (2 atoms): 9 s on 4 vCPUs (AMD EPYC).", "The learned potential PET-OMat, screening and relaxations of candidate slabs, 3 runs (at most 112 atoms): from 33 s (1 face) to 3.4 min (12 faces) on 16 vCPUs (AMD EPYC), summing to 4.5 min.", "r²SCAN relaxation in a fixed cell, 5 runs (cell with vacuum): from 40 s (10 atoms, 84 k-points, 4 steps) to 20 min (20 atoms, 48 k-points, 24 steps) on 16 vCPUs (Intel Xeon), summing to 25 min.", "r²SCAN single point, 4 runs (cell with vacuum): from 17 s (8 atoms, 221 k-points) to 46 s (20 atoms, 85 k-points) on 16 vCPUs, summing to 1.7 min.", "r²SCAN single point, 6 runs: from 23 s (4 atoms, 1,904 k-points) to 54 s (10 atoms, 170 k-points, cell with vacuum) on 4 vCPUs, summing to 4.5 min.", "Together these used 8.5 vCPU-hours.", "These runs were for 5 cuts of its faces together."]}}